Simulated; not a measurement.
{"formula": "AgZnAsO4", "space_group": "I-4", "property": "point defect", "of": {"defect": "As on Zn's site"}, "method": {"name": "HSE06 supercell at one k-point, with the atoms held where r²SCAN left them after a search in PBEsol, and corrected for its size", "program": "VASP 6.6.1, with our DFT code for the band gap and the permittivities, and pydefect 0.10.1 for the correction"}, "notes": ["Charges from +3 to +1 were calculated, in a supercell of 56 atoms whose images lie 10.1 Å apart. There, at one mean-value k-point, away from Γ, VASP relaxed ten defect structures with PBEsol, and then, with r²SCAN, the best at each charge that the defect held. A relaxation stops, often at its first step in the second functional, once it is predicted to gain under 4 meV more in the first or 8 meV in the second, and that gain is counted. One that runs out of steps may have up to 50 meV left. The size correction (after Kumagai and Oba) uses a static permittivity of 7.1 to 8.9 by axis.", "Only the nearest neighbours are listed, so longer bonds may be left out.", "The remaining notes are on the crystal's structure and ground state.", "r²SCAN puts Cu's and Ag's filled d levels too high, so such a compound's gap is typically 0.8 to 1.5 eV too narrow, and can close."], "caution": "Some of these results are doubtful; see the notes after them.", "structure": {"cell": {"a": 5.048, "c": 8.002}, "sites": [["Ag", "2a", 0, 0, 0], ["Zn", "2c", 0, 0.5, 0.25], ["As", "2b", 0, 0, 0.5], ["O", "8g", 0.1661, 0.2216, 0.3805]], "relaxed_in": "r²SCAN", "starting_structure": "a calculated one from the Alexandria database"}, "values": {"host_band_gap_eV": 2.8, "stable_charges": null, "transition_levels": [{"charges": "+3/+1", "above_valence_band_eV": null, "below_conduction_band_eV": null}, {"charges": "+1/0", "above_valence_band_eV": null, "below_conduction_band_eV": null}]}, "ground_state": {"method": "r²SCAN", "program": "our DFT code", "energy_above_hull_meV_per_atom": 19, "magnetic_order": "none"}, "notes_on_the_results": {"notes": ["VASP then ran HSE06 on three of the defect's structures and on the perfect cell, with the atoms held. Those are the states that were stable in r²SCAN or might become so, and the hybrid hasn't tested any other charge. The valence-band top is the perfect cell's highest level, moved by r²SCAN's step from its k-point to the true top, and the gap of 2.8 eV is HSE06's by our DFT code.", "The study in r²SCAN has these doubts. At a charge of +3, but for the move of the valence-band top to HSE06's, holes are bound hardly more deeply than in the perfect crystal, if at all, and may lie on the host. So that charge isn't counted. Whether a charge more positive than +1 is stable isn't known, since that turns on an energy that this method can't give. No charge more negative than +1 was calculated. The defect may rearrange again to take more carriers, so which of those are stable isn't known. The hybrid ran only on its structures, so a level beside a charge of +3 and 0 isn't settled here either.", "As the Fermi level rises through the gap, the defect's charge seems to go from +3 to +1, then 0. (+3/+1) isn't settled, and came out 0.59 eV above the valence-band top and 2.21 eV below the conduction-band bottom. It takes more than one electron at once (negative U), and there the charge +2 lies 0.49 eV higher. (+1/0) is shallow: no supercell had that charge, and a hydrogen-like model with a calculated band mass of 0.36 free-electron masses binds it by roughly 0.082 eV. No negative state was found to be stable in the gap.", "Counting from the valence-band top, the study from r²SCAN's energies, in the same gap, has (+3/+1) at 0.50 eV; (+1/0) shallow, about 0.082 eV from the conduction-band bottom by a hydrogen-like model. Not all of that study's levels are settled.", "At a charge of +3, it has 4 O at 1.71 Å, where Zn had 4 O at 1.94 Å. At a charge of +1, it has 4 O at 1.87 to 2.03 Å, where Zn had 4 O at 1.94 Å, and lies 0.5 Å off the site, and 3 O atoms have moved 0.6 to 0.8 Å off their sites.", "No run was made at a charge of 0, so a deeper state there isn't ruled out. No run was made at a negative charge, since the search stops where PBEsol shows no level of the defect's own for more electrons, so such a state isn't ruled out. No search was made for a distortion that traps its electron on the host's atoms, and one so light is taken to stay free.", "HSE06 often makes so wide a gap too narrow, by a few tenths of an eV or, in the widest, by over 2 eV, so levels may lie further from one edge or both than is given, and one just inside the true gap may be missed."], "on_the_method": {"known_error": "This sort of defect wasn't checked systematically, but donors' levels deeper than 0.1 eV were 0.3 eV from measured ones on average, and anion vacancies' 0.5 eV."}}, "run_times": {"this_property": ["Our DFT code, r²SCAN single point (7 atoms, 5×5×5 k-mesh): 6 s on 4 vCPUs (Intel Xeon).", "Our DFT code, HSE06 single point with band energies (7 atoms, 6×6×6 k-mesh, bands at 1 k-point): 33 s on 16 vCPUs (Intel Xeon).", "Our DFT code, r²SCAN single point with band energies (7 atoms, 6×6×6 k-mesh, bands at 4 k-points): 8 s on 4 vCPUs (Intel Xeon).", "Our DFT code, r²SCAN DFPT Γ-point phonons, permittivity and Born charges with their ground state (7 atoms, 144 k-points, further k-points of its own for the field's response): 30 s on 16 vCPUs (AMD EPYC).", "pydefect, finite-size charge corrections, 16 runs: 2 to 4 s each on 4 vCPUs (AMD EPYC), summing to 47 s.", "Its runs, timed or not, include those on the perfect crystal, and the semilocal search for the defect's structures."]}}